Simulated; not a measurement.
{"formula": "YSc2Mg2", "space_group": "Cmcm", "property": "a calculation that gave no result", "of": {"calculation": "the spins' linear response", "settings": {"transition": "Curie", "functional": "r2SCAN"}}, "method": {"name": "the spins' linear response, for the crystal as relaxed in r²SCAN", "program": "dft"}, "caution": "The crystal's structure or ground state is in some doubt; see the notes after the results.", "structure": {"cell": {"a": 3.543, "b": 26.965, "c": 5.315}, "sites": [["Y", "4c", 0, 0.1541, 0.25], ["Sc", "4c", 0, 0.7633, 0.25], ["Sc", "4c", 0, 0.9552, 0.25], ["Mg", "4c", 0, 0.3604, 0.25], ["Mg", "4c", 0, 0.5505, 0.25]], "relaxed_in": "r²SCAN", "starting_structure": "a calculated one from the Alexandria database"}, "ground_state": {"method": "r²SCAN", "program": "dft", "energy_above_hull_meV_per_atom": 34, "magnetic_order": "ferromagnetic", "kind_of_order_is_decided_in_this_method": false}, "notes_on_the_results": {"notes": ["The calculation in r²SCAN gave no ordering temperature. The response couldn't be completed, as happens where a moment dies on the finer mesh or the state is unstable, so there are no values.", "The remaining notes are on the crystal's structure and ground state.", "The magnetic order is undecided, since the lowest states are too close to rank with confidence. DFT often gives a metal weak moments that the real one lacks, so this one's may not be real."]}, "run_times": {"this_calculation": ["r²SCAN single point (10 atoms, 80 k-points, spin-polarised, light settings): 19 s on 4 vCPUs (AMD EPYC).", "r²SCAN single point with exchange couplings, stopped by an error (10 atoms, 450 k-points, spin-polarised): 5.2 min on 16 vCPUs (AMD EPYC).", "Together these used 85 vCPU-minutes."]}}